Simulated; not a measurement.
{"step": "CoCl2* + Al* → AlCl* + CoCl*", "face": "CoAl(110)", "about": "Part of a network of reactions for the thermal atomic layer deposition of CoAl on itself. The slab was cut from the crystal at rev-vdW-DF2's lattice (a = 2.839 Å), and is 6.2 Å thick, with its lowest 50% of atoms held and Al and Co outermost. It's the face that NiAl and RhAl have lowest in rev-vdW-DF2, and its surface energy is 5% above that of CoAl's own lowest, (210), at the middle of the film's range of chemical potentials. In rev-vdW-DF2's tests of this slab with Cl, CO and an adatom, a finer k-mesh than the energies' moved an energy of adsorption by up to 0.02 eV (0.8%), a wider cell (where the site was the same) by 0.006 eV (0.3%), and more held layers by 0.04 eV (1.9%), where the percentages are of those energies' mean size. The clean slab has no moment in rev-vdW-DF2, but r²SCAN+rVV10 has a magnetic state that is 41 meV an atom lower, which isn't used.", "method": "Plane-wave PAW DFT in our DFT code. rev-vdW-DF2 made the structures and vibrations, from starts that learned potentials proposed, and r²SCAN+rVV10, optB88-vdW and RPBE are single points on those structures. optB88-vdW is close kin to rev-vdW-DF2, so their agreement shows little, and RPBE has no dispersion, so it binds large fragments too weakly. A star marks what is adsorbed. Each fragment is alone in its cell on a clean face, where a film that grows is crowded and rough. Energies are electronic, with no zero-point energy unless they say so. The slab is Al32Co32, with its lowest 32 atoms held, in a cell of 0.91 nm² by 22.5 Å, with a dipole correction. Its k-mesh is 2×2 shifted for structures and 3×3 shifted for energies, which are extrapolated from a Gaussian smearing of 0.2 eV. Each energy had a search for lower electronic states. rev-vdW-DF2's also tested for a magnet, and the other methods have spin only where it found one. Wavenumbers are with the slab held still, so by the reduced mass the stretch of a bond to one of its atoms is too low, by up to about half where that atom is much the lighter. Reactants and products are each at their lowest found, and apart, from runs that aren't among those timed here. For a metal complex that any cycle doses, a whole silane, H2, O2, O3 and N2O, that is only among the forms in which it lands from the gas. Atoms count as bonded within 1.22 times the sum of their covalent radii plus 0.1 Å, and hollows of different stacking aren't told apart.", "search": "The learned potential PET-MAD began 18 scans and 40 guesses with the bonds half made, and refined the lowest, which it also tried at 24 other places. Another learned potential climbed from 32 copies of the lowest tops. DFT tried 2 of the lowest paths, and a lower one may exist. Moves between sites and conformers are taken to be faster than the step. One calculator jumped between all these structures, which is the likely cause of any warning on its trajectory's energy.", "known_errors": ["Against 15 barriers of small molecules on Ru, Rh, Ir and NiAl, derived from measurements (three are those of functionals that match molecular beams, one of them RPBE), the mean absolute error was 0.41 eV (46% of the mean size) in rev-vdW-DF2, 0.50 (55%) in r²SCAN+rVV10, 0.35 (39%) in optB88-vdW and 0.16 (18%) in RPBE. On average rev-vdW-DF2 put the 7 from the gas 0.56 eV (77%) too low, the 5 splittings on the surface 0.29 eV (31%) too low and the 3 recombinations 0.28 eV (22%) too high. In rev-vdW-DF2, 29 differences between them of over 0.2 eV (0.87 on average) were 58% off, and 86% had the right sign. So rev-vdW-DF2 missed our pass mark (0.2 eV and 25%, with differences under 50% off and 85% right in sign). RPBE met it. Trends between faces are barely tested. No measured case had a halogen, a precursor or a large ligand, or was on Mo or a silicide.", "In all 26 whole reactions that were checked against tabulated enthalpies (of metal halides, carbonyls and RuO₄), all four methods put the way from the gaseous precursor to the film too far uphill, by a mean 1.6 to 1.9 eV a molecule (47% to 57% of the mean size). Their spread doesn't show this error, and how it's shared among the steps is unknown.", "A random 162 steps were searched again on PET-MAD alone, about three times as hard and from another seed. In rev-vdW-DF2 its top was over 0.1 eV lower (about 14% of a typical barrier) in 24, and that much higher in 11. Only 10 of the lower ones were converged saddles that lead to the products, and those were at most 0.5 eV lower.", "As a test of the program alone, VASP made r²SCAN+rVV10 single points on the same structures for 1099 steps of smaller fragments without spin. Its barriers differed from our DFT code's by a mean 0.004 eV (0.6% of their mean size), and by at most 0.03."], "outcome": "The top is a saddle that was converged on DFT's forces, with a negative curvature along its mode. DFT relaxations from its two sides gave the structures before and after it. Those could stop at 0.05 eV/Å, so either may be a shelf and no true minimum. It's the highest point of a path of several stages, not all of which DFT followed.", "top_above_the_reactants_eV": {"r²SCAN+rVV10": 0.11, "optB88-vdW": 0.02}, "reaction_energy_eV": {"rev-vdW-DF2": -1.04, "optB88-vdW": -1.12, "RPBE": -1.73, "signs": "agree"}, "rates": {"about": "By transition-state theory, at kT/h over the highest in free energy of the top and the two sides, with no tunnelling, diffusion or count of equivalent paths. Where two fragments meet, a constant is per site, and is to be multiplied by both coverages. The adsorbate's atoms vibrate harmonically on a rigid slab, with imaginary modes and those under 50 cm⁻¹ raised to that, which understates the entropy of what is loosely bound.", "°C": [200, 300, 400], "forward": {"rev-vdW-DF2_zero_point_change_to_the_top_eV": -0.01, "rev-vdW-DF2_prefactor_over_the_top_at_300_°C_per_s": "5.1e+12", "log10_rate_constant_per_s": {"rev-vdW-DF2": [12.3, 12.4, 12.4], "r²SCAN+rVV10": [11.6, 11.8, 12.0], "optB88-vdW": [12.5, 12.6, 12.6], "RPBE": [13.0, 13.1, 13.1], "range": [1.4, 1.3, 1.1], "range_without_RPBE": [0.9, 0.8, 0.6]}}, "backward": {"rev-vdW-DF2_zero_point_change_to_the_top_eV": -0.01, "rev-vdW-DF2_prefactor_over_the_top_at_300_°C_per_s": "5.6e+11", "log10_rate_constant_per_s": {"rev-vdW-DF2": [0.2, 2.2, 3.6], "r²SCAN+rVV10": [0.8, 2.7, 4.0], "optB88-vdW": [-0.3, 1.8, 3.3], "RPBE": [-6.4, -3.1, -0.8], "range": [7.2, 5.8, 4.8], "range_without_RPBE": [1.1, 0.9, 0.7]}}}, "in_rev-vdW-DF2": {"apart": {"CoCl2*": "Co to 2 Al and 2 Co; Cl to 1 Co (×2)", "Al*": "Al to 2 Al and 2 Co", "AlCl*": "Al to 2 Al and 2 Co", "CoCl*": "Co to 2 Al and 2 Co"}, "along_the_path": {"before": {"eV_against_the_top_on_the_structures_mesh": -0.27, "parting_Co1–Cl2_Å": 2.31, "forming_Cl2–Al4_Å": 3.66, "bonded": "Co to 2 Al and 2 Co; Cl to 1 Al and 1 Co; Cl to 1 Co; Al to 2 Al and 2 Co"}, "top": {"eV_against_the_top_on_the_structures_mesh": 0.0, "parting_Co1–Cl2_Å": 2.16, "forming_Cl2–Al4_Å": 3.11, "bonded": "Co to 2 Al and 2 Co; Cl to 1 Co; Al to 2 Al and 2 Co"}, "after": {"parting_Co1–Cl2_Å": 2.33, "forming_Cl2–Al4_Å": 2.2, "bonded": "Co to 2 Al and 2 Co; Cl to 1 Co; Al to 2 Al and 2 Co"}}, "at_the_top": {"bonds_to_the_slab_Å": {"Co1–Al(s)": [2.33, 2.45], "Co1–Co(s)": [2.66, 2.74], "Cl3–Co(s)": [2.3], "Al4–Co(s)": [2.32, 2.4], "Al4–Al(s)": [2.62, 2.85]}, "own_bonds_Å": {"Co1–Cl2": 2.16, "Co1–Cl3": 2.19, "Co1–Al4": 2.36}, "bader_charge_e": -0.45, "bader_charges_e": {"Co1": -0.54, "Cl2": -0.52, "Cl3": -0.51, "Al4": 1.12}, "work_function_eV": {"clean": 5.0, "with_it": 5.11}, "d_band_centre_of_the_bonded_atoms_when_clean_eV": -0.72, "moment_of_the_cell_μB": 0.94, "largest_move_of_a_slab_atom_Å": 0.18, "wavenumbers_cm-1": "77i 39 54 83 136 154 176 185 271 286 296 333", "structure_Å": "Co1 0.00 0.00 1.72; Cl2 -0.34 1.90 2.70; Cl3 1.53 -1.46 2.27; Al4 -2.34 -0.26 1.71; Al(s) 0.82 1.13 -0.15; Al(s) -0.85 -1.32 -0.16; Co(s) -1.67 1.06 -0.18; Co(s) 1.58 -1.24 -0.02; Al(s) -4.15 1.11 -0.03; Co(s) -3.34 -1.25 -0.14"}}, "notes": ["In RPBE the top lies below the reactants or the products, so the barrier is only the rise to the higher of those."], "doubts": ["Some of these results are doubtful; see the notes after them."], "notes_on_the_results": {"doubts": ["CoCl2* has a moment, but r²SCAN+rVV10 would make the whole slab a magnet. So that method ran without spin, and its energy includes rev-vdW-DF2's change with spin, of -0.02 eV.", "CoCl* has a moment, but r²SCAN+rVV10 would make the whole slab a magnet. So that method ran without spin, and its energy includes rev-vdW-DF2's change with spin, of -0.49 eV.", "CoCl* had the program's warning on its electronic state: lower energy magnetic state.", "The top has a moment, but r²SCAN+rVV10 would make the whole slab a magnet. So that method ran without spin, and its energy includes rev-vdW-DF2's change with spin, of -0.02 eV.", "The minimum just before the top, with the reactants side by side, lies 0.18 eV below them apart, so the barrier from there is that much higher."]}, "run_times": ["a search for a fragment's poses with the learned potential PET-MAD (67 atoms): 398 s on 16 vCPUs (Intel Xeon).", "a search for a step's saddles with the learned potential PET-MAD (68 atoms): 1,129 s on 16 vCPUs (AMD EPYC).", "rev-vdW-DF2 search for a saddle and its ends in our DFT code, with the learned potential PET-MAD choosing the steps, 2 runs (68 atoms): 533 to 573 s each on 16 vCPUs (AMD EPYC).", "rev-vdW-DF2 relaxation of a slab in our DFT code (64 atoms): 17 s on 16 vCPUs (AMD EPYC).", "rev-vdW-DF2 single point on a slab in our DFT code, with a search for lower electronic states, 4 runs (64 to 68 atoms): 11 to 286 s each on 16 vCPUs (AMD EPYC).", "r²SCAN+rVV10 single point on a slab in our DFT code, with a search for lower electronic states, 2 runs (64 to 68 atoms): 62 to 92 s each on 16 vCPUs (AMD EPYC).", "optB88-vdW single point on a slab in our DFT code, with a search for lower electronic states, 2 runs (64 to 68 atoms): 23 to 274 s each on 16 vCPUs (AMD EPYC).", "RPBE single point on a slab in our DFT code, with a search for lower electronic states, 2 runs (64 to 68 atoms): 15 to 444 s each on 16 vCPUs (AMD EPYC).", "searches for saddles and their ends with a learned potential, and not DFT (68 atoms): 13 s on one shared H100.", "rev-vdW-DF2 force constants of an adsorbate by finite differences in our DFT code (68 atoms): 420 s on 16 vCPUs (AMD EPYC)."]}